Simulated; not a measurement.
{"material": "amorphous Hf₀.₈Mg₀.₂O₁.₈ on monolayer MoSe₂", "family": "amorphous insulators on monolayer channels", "design": {"channel": "MoSe2", "host": "Hf", "guest": "Mg", "share": 0.2, "nitrogen": 0}, "what": "one periodic stack of amorphous Hf₀.₈Mg₀.₂O₁.₈ and monolayer MoSe₂, with two interfaces", "formula": "Hf36Mg9Mo12H8O85Se24", "method": "A stack is periodic, with one perfect trigonal prismatic sheet of 12 formula units between the two faces of a film of the insulator. The film was melted and quenched alone by the learned potential PET-MAD, with every mass set to 25 u, and four hydrogens on each face, which extra anions balance (two H₂O in an oxide). Restraints kept it within 21 Å, the anions apart, and each hydrogen on an anion near its face. That potential, with D3's dispersion, laid the sheet on the film and set the stack's height. Then r²SCAN+rVV10 relaxed its atoms for up to about eight steps at Γ, and r²SCAN at one other k-point lined up the sheet and the film's middle by the potentials at their atoms. The insulator's edges are medians over 6 cells of the glass alone, which PET-MAD quenched and r²SCAN relaxed. They are from PBE0 with 1/ε∞ of exact exchange, in one snapshot of PET-MAD's zero-point and 300 K vibrations. The sheet is cut from the 2H crystal, as r²SCAN+rVV10 relaxes that. Its edges are the free sheet's in HSE06, each moved as spin–orbit coupling moves r²SCAN's. The code is our DFT code, but for the crystal, the spin–orbit shifts and the glass's ε∞, which are VASP's.", "check_against_measurements": {"summary": "This method failed its check, against 20 barriers for holes by photoemission on MoS₂ and WS₂ of one or more layers. A change of insulator was 1.31 eV off (root mean square), where 0.5 was allowed and predicting no change gives 1.28. The values were 1.0 eV off, and the worst, one each of TiO₂ and ZnO, 2.5 eV. Three changes of channel on silica were 0.95 eV off, against 0.57. Six conduction edges by internal photoemission were from 0.4 eV too low to 1.4 eV too high. These figures are from before hydrogen was tethered to the anions in the melt. The channel's gap, which the barrier for electrons subtracts, is unchecked, as are the density, the permittivity and the bonds.", "properties": {}}, "caveats": ["The barriers rest on the dipoles of the film's faces, which the potential and the assumed amount of hydrogen set, and the standard errors leave that out. The potential feels no long-range field, and nothing keeps a film unpolarised. So a stack's barriers are for the film's middle, between faces whose own can differ by 2 eV. An insulator that is grown on a sheet may meet it quite differently, and its screening of the sheet's gap isn't included.", "A stack has a gap if r²SCAN gives it over 0.3 eV at its one k-point. The others are averaged in, and the mean is unsound if they are the majority.", "By our own rule, a cell is partly crystallised if its cations' strongest Bragg peak is over half a perfect crystal's. Glassy ones have 0.15 to 0.4 of it, and some lie between.", "The hybrid's gaps of these glasses can miss those of real films by about 2 eV either way. Silica's is 9.9 eV against a measured 8.9 (Afanas'ev and Stesmans, 2000).", "The quick quench leaves defects in some films, such as molecules of water, or silicon with under four anions."], "this_stack": {"electron_barrier_ev": 1.681, "hole_barrier_ev": 2.709, "r2scan_gap_at_one_k_point_ev": 1.991}, "mean_of_all_stacks": {"electron_barrier_ev": 2.124, "hole_barrier_ev": 2.266, "percent_with_a_gap": 100.0}, "partly_crystallised": false, "strongest_bragg_peak_of_the_cations": 0.283, "closest_pair_across_without_hydrogen": {"atoms": "Se–O", "angstrom": 2.98}, "hydrogens_on_no_anion": 0, "oxygens_with_two_or_more_hydrogens": 1, "quench_ps": 13.8, "structure_from_learned_potential": {"lattice_angstrom": [[11.46, 0.0, 0.0], [-5.73, 9.924, 0.0], [0.0, 0.0, 23.793]], "sites_fractional": [["Mo", 0.1582, 0.6481, 0.0742], ["Se", 0.8249, 0.3138, 0.0042], ["Se", 0.8243, 0.3145, 0.1434], ["Mo", 0.326, 0.9816, 0.0734], ["Se", 0.9917, 0.6471, 0.004], ["Se", 0.9894, 0.646, 0.1426], ["Mo", 0.1582, 0.149, 0.0735], ["Se", 0.8236, 0.8136, 0.0042], ["Se", 0.8256, 0.8144, 0.1434], ["Mo", 0.3256, 0.4813, 0.0751], ["Se", 0.9903, 0.1465, 0.0049], ["Se", 0.9914, 0.1478, 0.1438], ["Mo", 0.4915, 0.8143, 0.0749], ["Se", 0.1594, 0.4812, 0.0064], ["Se", 0.1574, 0.4813, 0.1442], ["Mo", 0.4912, 0.3147, 0.0739], ["Se", 0.1584, 0.9813, 0.0037], ["Se", 0.1583, 0.9823, 0.1411], ["Mo", 0.6577, 0.6473, 0.0745], ["Se", 0.3249, 0.3158, 0.0044], ["Se", 0.3244, 0.3138, 0.1438], ["Mo", 0.8246, 0.9804, 0.0744], ["Se", 0.4908, 0.6478, 0.0052], ["Se", 0.4917, 0.6483, 0.1446], ["Mo", 0.6577, 0.1476, 0.0739], ["Se", 0.3255, 0.8141, 0.0049], ["Se", 0.3244, 0.8154, 0.1437], ["Mo", 0.8234, 0.4805, 0.0735], ["Se", 0.4919, 0.1485, 0.004], ["Se", 0.4913, 0.1478, 0.1433], ["Mo", 0.9904, 0.8131, 0.0731], ["Se", 0.6571, 0.4814, 0.0042], ["Se", 0.6576, 0.4803, 0.1435], ["Mo", 0.9912, 0.3137, 0.0743], ["Se", 0.6576, 0.9798, 0.0049], ["Se", 0.6584, 0.9818, 0.1438], ["O", 0.3826, 0.8055, 0.2929], ["Hf", 0.2388, 0.0764, 0.8159], ["Mg", 0.1869, 0.7456, 0.3078], ["O", 0.9152, 0.4702, 0.5511], ["O", 0.4321, 0.2259, 0.5039], ["Hf", 0.0452, 0.0177, 0.711], ["Hf", 0.3512, 0.1185, 0.4252], ["O", 0.4301, 0.0186, 0.4788], ["O", 0.0772, 0.9227, 0.6427], ["Hf", 0.285, 0.6054, 0.4389], ["Mg", 0.0744, 0.0752, 0.5841], ["Hf", 0.2867, 0.9639, 0.6428], ["O", 0.9465, 0.2125, 0.5031], ["O", 0.2962, 0.1364, 0.6109], ["Mg", 0.6559, 0.5169, 0.6082], ["O", 0.8197, 0.4537, 0.3499], ["O", 0.441, 0.7045, 0.5557], ["Hf", 0.8832, 0.7846, 0.5226], ["Hf", 0.8566, 0.4706, 0.7817], ["Hf", 0.5947, 0.0258, 0.6733], ["Hf", 0.6181, 0.5605, 0.7302], ["O", 0.761, 0.5259, 0.6754], ["O", 0.7852, 0.0664, 0.6949], ["O", 0.1375, 0.1379, 0.8611], ["O", 0.8475, 0.8508, 0.7052], ["O", 0.8979, 0.4721, 0.8643], ["Hf", 0.5732, 0.1841, 0.5337], ["O", 0.6384, 0.1137, 0.3613], ["O", 0.4917, 0.3597, 0.6911], ["O", 0.5723, 0.8507, 0.6434], ["O", 0.4852, 0.037, 0.5998], ["O", 0.1079, 0.8219, 0.2546], ["O", 0.3248, 0.4252, 0.6227], ["O", 0.9023, 0.7325, 0.4405], ["O", 0.1795, 0.2494, 0.5372], ["Hf", 0.4601, 0.9744, 0.8166], ["O", 0.4445, 0.1609, 0.8063], ["O", 0.0421, 0.748, 0.524], ["O", 0.8242, 0.7054, 0.6], ["O", 0.8637, 0.9568, 0.5819], ["O", 0.4913, 0.8102, 0.4481], ["O", 0.7939, 0.0029, 0.8427], ["O", 0.0876, 0.5893, 0.7858], ["Hf", 0.1002, 0.4801, 0.857], ["Hf", 0.1378, 0.5887, 0.7005], ["O", 0.0058, 0.6019, 0.6378], ["O", 0.2598, 0.746, 0.3895], ["Hf", 0.8163, 0.1025, 0.3589], ["O", 0.9185, 0.2543, 0.3053], ["O", 0.078, 0.929, 0.776], ["O", 0.2484, 0.7322, 0.492], ["Hf", 0.9353, 0.3793, 0.4831], ["O", 0.7042, 0.7639, 0.4918], ["Hf", 0.5539, 0.252, 0.7371], ["Hf", 0.101, 0.7507, 0.4361], ["O", 0.0081, 0.1275, 0.3838], ["O", 0.4328, 0.6357, 0.372], ["Hf", 0.0036, 0.426, 0.3475], ["Hf", 0.4292, 0.4374, 0.3878], ["O", 0.985, 0.9794, 0.4953], ["Mg", 0.5259, 0.6218, 0.5136], ["O", 0.5874, 0.6311, 0.6545], ["O", 0.2743, 0.8236, 0.5899], ["O", 0.1617, 0.7874, 0.7018], ["Hf", 0.1185, 0.6339, 0.5599], ["O", 0.6243, 0.7248, 0.7755], ["Hf", 0.9634, 0.2536, 0.7096], ["O", 0.9607, 0.0938, 0.7619], ["O", 0.9126, 0.6615, 0.7565], ["O", 0.643, 0.9039, 0.3431], ["Hf", 0.4366, 0.876, 0.527], ["O", 0.2636, 0.9146, 0.8317], ["Hf", 0.4162, 0.6566, 0.7901], ["Hf", 0.3643, 0.3049, 0.5618], ["O", 0.1619, 0.4114, 0.7126], ["O", 0.3571, 0.4369, 0.3069], ["Mg", 0.1093, 0.7753, 0.7867], ["O", 0.7158, 0.2559, 0.7846], ["Hf", 0.7488, 0.9344, 0.7652], ["O", 0.6461, 0.0347, 0.5297], ["O", 0.8658, 0.2727, 0.4072], ["O", 0.6612, 0.4429, 0.7795], ["Hf", 0.684, 0.2908, 0.3913], ["O", 0.518, 0.3068, 0.39], ["O", 0.1496, 0.4268, 0.401], ["Mg", 0.1292, 0.3704, 0.586], ["Hf", 0.9806, 0.1657, 0.8485], ["O", 0.6581, 0.3407, 0.5857], ["O", 0.031, 0.7269, 0.3547], ["O", 0.529, 0.4815, 0.5519], ["O", 0.5973, 0.0839, 0.8734], ["O", 0.279, 0.5131, 0.835], ["O", 0.0867, 0.183, 0.661], ["Hf", 0.9404, 0.7191, 0.6741], ["Hf", 0.8094, 0.0216, 0.5131], ["O", 0.6332, 0.5869, 0.3867], ["O", 0.7151, 0.2987, 0.4754], ["O", 0.4226, 0.4927, 0.7495], ["O", 0.0132, 0.5432, 0.4325], ["O", 0.1413, 0.5552, 0.2969], ["O", 0.4256, 0.7967, 0.841], ["O", 0.5778, 0.9506, 0.7559], ["Mg", 0.1294, 0.2648, 0.4494], ["Hf", 0.8325, 0.3973, 0.6308], ["Hf", 0.6388, 0.7746, 0.4013], ["Hf", 0.4205, 0.6511, 0.6365], ["O", 0.2799, 0.25, 0.4143], ["Hf", 0.2916, 0.3389, 0.699], ["Hf", 0.831, 0.6459, 0.3544], ["O", 0.9451, 0.3053, 0.6261], ["O", 0.1683, 0.6475, 0.902], ["O", 0.347, 0.6817, 0.7147], ["O", 0.3808, 0.024, 0.3631], ["Hf", 0.4585, 0.903, 0.3624], ["O", 0.3864, 0.5038, 0.4613], ["O", 0.0225, 0.3106, 0.9026], ["O", 0.1569, 0.9572, 0.425], ["O", 0.4283, 0.0389, 0.7076], ["O", 0.9283, 0.4212, 0.7121], ["O", 0.9838, 0.3095, 0.7967], ["O", 0.243, 0.1639, 0.7398], ["O", 0.8288, 0.829, 0.3587], ["O", 0.2097, 0.5721, 0.6216], ["O", 0.1362, 0.482, 0.5157], ["Mg", 0.7376, 0.8262, 0.6355], ["O", 0.6775, 0.2319, 0.6782], ["O", 0.8267, 0.661, 0.271], ["Mg", 0.3349, 0.6089, 0.2998], ["O", 0.7865, 0.9743, 0.4312], ["Hf", 0.9794, 0.9549, 0.41], ["H", 0.1353, 0.8644, 0.2182], ["H", 0.7872, 0.7074, 0.2525], ["H", 0.0086, 0.7706, 0.2555], ["H", 0.3061, 0.3535, 0.2868], ["H", 0.2594, 0.7157, 0.8926], ["H", 0.837, 0.4171, 0.8936], ["H", 0.6554, 0.0479, 0.8828], ["H", 0.6917, 0.2186, 0.8228]]}, "structure_after_r2scan": {"lattice_angstrom": [[11.46, 0.0, 0.0], [-5.73, 9.924, 0.0], [0.0, 0.0, 23.793]], "sites_fractional": [["Mo", 0.1195, 0.6409, 0.0776], ["Se", 0.786, 0.3064, 0.007], ["Se", 0.7851, 0.307, 0.1471], ["Mo", 0.287, 0.9743, 0.0771], ["Se", 0.9535, 0.6401, 0.0068], ["Se", 0.9512, 0.6383, 0.1465], ["Mo", 0.1182, 0.1417, 0.0766], ["Se", 0.7842, 0.806, 0.0077], ["Se", 0.7855, 0.8057, 0.1475], ["Mo", 0.2852, 0.4735, 0.078], ["Se", 0.9497, 0.1381, 0.0076], ["Se", 0.9523, 0.1404, 0.1476], ["Mo", 0.4525, 0.8072, 0.0782], ["Se", 0.1186, 0.4736, 0.009], ["Se", 0.1179, 0.4731, 0.1478], ["Mo", 0.4515, 0.3065, 0.077], ["Se", 0.1189, 0.9735, 0.0072], ["Se", 0.1184, 0.9754, 0.1448], ["Mo", 0.618, 0.6395, 0.0779], ["Se", 0.285, 0.3081, 0.0069], ["Se", 0.2851, 0.3064, 0.1472], ["Mo", 0.7853, 0.9728, 0.0781], ["Se", 0.4515, 0.6403, 0.008], ["Se", 0.4515, 0.6399, 0.1483], ["Mo", 0.6188, 0.1403, 0.0771], ["Se", 0.287, 0.8078, 0.008], ["Se", 0.2863, 0.8075, 0.1474], ["Mo", 0.7855, 0.4733, 0.0767], ["Se", 0.4524, 0.1403, 0.0068], ["Se", 0.4527, 0.1408, 0.1471], ["Mo", 0.9511, 0.8051, 0.0769], ["Se", 0.6183, 0.4739, 0.0073], ["Se", 0.6186, 0.4722, 0.147], ["Mo", 0.9516, 0.3059, 0.0776], ["Se", 0.6189, 0.9725, 0.008], ["Se", 0.6191, 0.9746, 0.1478], ["O", 0.394, 0.8101, 0.2922], ["Hf", 0.2479, 0.0763, 0.8144], ["Mg", 0.1979, 0.7496, 0.3072], ["O", 0.9239, 0.4725, 0.5499], ["O", 0.4414, 0.2258, 0.5032], ["Hf", 0.0547, 0.0199, 0.7102], ["Hf", 0.3617, 0.1208, 0.4235], ["O", 0.4399, 0.0198, 0.4765], ["O", 0.0884, 0.9245, 0.6422], ["Hf", 0.2946, 0.6072, 0.4374], ["Mg", 0.0847, 0.0786, 0.5835], ["Hf", 0.2966, 0.9652, 0.6422], ["O", 0.9548, 0.2128, 0.5012], ["O", 0.3071, 0.1403, 0.6106], ["Mg", 0.6662, 0.5194, 0.6067], ["O", 0.8303, 0.4556, 0.349], ["O", 0.4509, 0.7065, 0.5547], ["Hf", 0.8946, 0.788, 0.5217], ["Hf", 0.8685, 0.4685, 0.7822], ["Hf", 0.6051, 0.0275, 0.6719], ["Hf", 0.6271, 0.5611, 0.729], ["O", 0.7713, 0.5281, 0.6735], ["O", 0.795, 0.0669, 0.6934], ["O", 0.1448, 0.1371, 0.8583], ["O", 0.8573, 0.8501, 0.7042], ["O", 0.9088, 0.4715, 0.8648], ["Hf", 0.5841, 0.186, 0.5322], ["O", 0.6482, 0.1154, 0.3613], ["O", 0.5014, 0.3607, 0.6901], ["O", 0.5817, 0.8512, 0.6426], ["O", 0.4956, 0.0384, 0.598], ["O", 0.1154, 0.8226, 0.2542], ["O", 0.3351, 0.4274, 0.6218], ["O", 0.9122, 0.7347, 0.4398], ["O", 0.1894, 0.2521, 0.536], ["Hf", 0.4699, 0.9745, 0.8161], ["O", 0.4536, 0.1608, 0.8039], ["O", 0.0533, 0.7513, 0.5232], ["O", 0.8343, 0.7078, 0.5989], ["O", 0.8751, 0.9583, 0.5807], ["O", 0.5026, 0.8134, 0.4469], ["O", 0.8008, 0.0032, 0.8412], ["O", 0.0998, 0.5897, 0.7859], ["Hf", 0.1125, 0.4805, 0.8577], ["Hf", 0.1484, 0.5904, 0.7002], ["O", 0.0161, 0.604, 0.6371], ["O", 0.2711, 0.7509, 0.3889], ["Hf", 0.8268, 0.1054, 0.3575], ["O", 0.928, 0.257, 0.304], ["O", 0.0881, 0.9288, 0.7739], ["O", 0.2581, 0.7336, 0.4913], ["Hf", 0.9455, 0.3812, 0.4819], ["O", 0.7159, 0.7696, 0.4912], ["Hf", 0.5647, 0.2537, 0.7358], ["Hf", 0.1123, 0.7538, 0.4356], ["O", 0.0188, 0.1295, 0.3826], ["O", 0.4418, 0.6381, 0.3708], ["Hf", 0.0131, 0.4293, 0.346], ["Hf", 0.4406, 0.4401, 0.3864], ["O", 0.9951, 0.9817, 0.4937], ["Mg", 0.5374, 0.6248, 0.5124], ["O", 0.5971, 0.6315, 0.6535], ["O", 0.2843, 0.8255, 0.5891], ["O", 0.1748, 0.789, 0.701], ["Hf", 0.1279, 0.6353, 0.5592], ["O", 0.6332, 0.7255, 0.7745], ["Hf", 0.973, 0.2555, 0.7085], ["O", 0.9693, 0.0949, 0.7607], ["O", 0.9245, 0.6592, 0.7552], ["O", 0.6534, 0.9063, 0.3418], ["Hf", 0.4464, 0.8784, 0.5259], ["O", 0.2734, 0.915, 0.8305], ["Hf", 0.4256, 0.6554, 0.7897], ["Hf", 0.3739, 0.3063, 0.5602], ["O", 0.1717, 0.4114, 0.7118], ["O", 0.3749, 0.444, 0.3047], ["Mg", 0.1192, 0.7755, 0.786], ["O", 0.7251, 0.255, 0.7846], ["Hf", 0.7574, 0.935, 0.764], ["O", 0.6566, 0.0368, 0.5281], ["O", 0.8772, 0.2756, 0.4058], ["O", 0.6747, 0.4443, 0.7765], ["Hf", 0.6947, 0.2929, 0.3903], ["O", 0.5295, 0.3093, 0.3894], ["O", 0.1584, 0.4283, 0.4004], ["Mg", 0.1402, 0.373, 0.5851], ["Hf", 0.9882, 0.1659, 0.8474], ["O", 0.6667, 0.3407, 0.5848], ["O", 0.0405, 0.7286, 0.3544], ["O", 0.5385, 0.4832, 0.5508], ["O", 0.6032, 0.0847, 0.874], ["O", 0.2894, 0.511, 0.8346], ["O", 0.0961, 0.1844, 0.6596], ["Hf", 0.9503, 0.7209, 0.6737], ["Hf", 0.8191, 0.0221, 0.5117], ["O", 0.6439, 0.5894, 0.3873], ["O", 0.7257, 0.3005, 0.4742], ["O", 0.4319, 0.4926, 0.7486], ["O", 0.0248, 0.546, 0.4318], ["O", 0.1541, 0.5594, 0.2971], ["O", 0.4354, 0.7971, 0.8396], ["O", 0.5882, 0.9542, 0.7546], ["Mg", 0.138, 0.2652, 0.4474], ["Hf", 0.8423, 0.4006, 0.6299], ["Hf", 0.6485, 0.778, 0.4002], ["Hf", 0.4299, 0.652, 0.6353], ["O", 0.2911, 0.2535, 0.4132], ["Hf", 0.3019, 0.3396, 0.6977], ["Hf", 0.8402, 0.6473, 0.3546], ["O", 0.955, 0.3079, 0.6249], ["O", 0.1797, 0.6463, 0.9033], ["O", 0.3575, 0.6816, 0.7143], ["O", 0.39, 0.0277, 0.3608], ["Hf", 0.4694, 0.9075, 0.3614], ["O", 0.398, 0.5079, 0.4598], ["O", 0.0331, 0.3096, 0.9022], ["O", 0.1676, 0.9599, 0.4242], ["O", 0.4386, 0.0401, 0.7056], ["O", 0.9387, 0.423, 0.7113], ["O", 0.9929, 0.3116, 0.7959], ["O", 0.2511, 0.1643, 0.7386], ["O", 0.8389, 0.8311, 0.3578], ["O", 0.22, 0.5742, 0.621], ["O", 0.1451, 0.4831, 0.5152], ["Mg", 0.748, 0.8267, 0.6342], ["O", 0.6892, 0.2339, 0.6775], ["O", 0.8358, 0.6668, 0.2715], ["Mg", 0.3482, 0.6132, 0.2975], ["O", 0.7973, 0.9779, 0.4297], ["Hf", 0.9898, 0.9568, 0.4083], ["H", 0.1436, 0.8905, 0.2252], ["H", 0.7967, 0.7135, 0.2528], ["H", 0.0161, 0.7757, 0.2567], ["H", 0.3328, 0.3647, 0.2815], ["H", 0.2689, 0.7194, 0.8941], ["H", 0.8499, 0.4148, 0.8943], ["H", 0.6599, 0.0488, 0.886], ["H", 0.7005, 0.2186, 0.823]]}, "definitions": "The barrier for holes is the channel's valence edge less the insulator's, and that for electrons is the insulator's conduction edge less the channel's. By our own rule, the glass's valence edge passes over one filled level for every 20 anions, which in oxides usually puts it 0.2 to 0.7 eV under the highest, and with nitrogen can put it further. Its conduction edge passes over up to as many empty levels that are spread over fewer than ten atoms.", "run_times": ["r²SCAN and HSE06 on the channel in our DFT code, 2 runs (3 to 12 atoms): 10 to 58 s each on 16 vCPUs (AMD EPYC).", "melt, quench and vibrations of the glass with PET-MAD, 6 runs (98 atoms): 1,162 to 2,651 s each on 4 vCPUs (AMD EPYC, Intel Xeon).", "r²SCAN relaxation of the glass in our DFT code, 6 runs (98 atoms): 187 to 298 s each on 16 vCPUs (AMD EPYC).", "levels of the glass in our DFT code, once with HSE06 and twice with dielectric-dependent PBE0, 6 runs (98 atoms): 358 to 426 s each on 16 vCPUs (AMD EPYC).", "melt and quench of the film with PET-MAD, 16 runs (138 atoms): 1,072 to 2,748 s each on 4 vCPUs (AMD EPYC, Intel Xeon).", "relaxation of the sheet on the film with PET-MAD and D3, 16 runs (174 atoms): 331 to 861 s each on 4 vCPUs (AMD EPYC, Intel Xeon).", "r²SCAN+rVV10 relaxation of the stack in our DFT code, 16 runs (174 atoms): 94 to 286 s each on 16 vCPUs (AMD EPYC, Intel Xeon)."]}